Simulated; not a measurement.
{"formula": "La2RhIrGa4", "space_group": "Amm2", "property": "relaxed structure and formation energy", "method": {"name": "r²SCAN", "program": "dft", "known_error": "On alloys and other crystals with few anions or none in our tests, it missed measured formation enthalpies by 0.05 eV per atom and volumes by 1.5% on average. Its competing phases and elements may have used any of our builds. Put on one zero, their energies agreed within 0.13 meV per atom in nine of ten, but about one magnetic run in fifty ended in another state."}, "notes": ["A learned potential took the relaxation's first steps, and DFT finished it. No distortion of lower symmetry was looked for, except any that an order of spins or orbitals brings, so the crystal may be unstable against one.", "The values with spin–orbit coupling rest on a further run, with no atom moved. All the others leave it out.", "The hull is built from a list of measured and predicted phases of these elements, in the same method. Most of those were relaxed by a learned potential and then loosely by DFT, which in a few left the potential's cell as it was.", "In our tests the cohesive energies of 22 transition metals missed by 0.4 eV per atom on average, and a compound carries its elements' errors in proportion.", "The states at the Fermi level are averaged over about 0.1 eV.", "A label such as La1 counts that element's sites, in the structure's order.", "The formation energy is relative to double hcp La, fcc Rh, fcc Ir and α-Ga.", "Our list of phases has no other structure of this formula, so none was compared."], "caution": "Some of these results are doubtful; see the notes after them.", "values": {"formation_energy_eV_per_atom": -0.799, "energy_above_hull_meV_per_atom": 52, "cohesive_energy_eV_per_atom": 4.77, "band_gap_eV": 0.0, "states_at_fermi_level_per_eV_per_atom": 0.62, "unenhanced_sommerfeld_coefficient_mJ_per_K2_per_mol_of_atoms": 1.47, "density_g_per_cm3": 8.73, "volume_Å3_per_atom": 20.25, "magnetic_order": "none", "formation_energy_with_spin_orbit_eV_per_atom": -0.797, "band_gap_with_spin_orbit_eV": 0.0, "states_at_fermi_level_with_spin_orbit_per_eV_per_atom": 0.6, "dimensions_of_bonding": 3, "is_polar": true, "nearest_neighbours_Å": {"Ir–Ga": 2.6, "Rh–Ga": 2.6, "La–Rh": 2.85, "La–Ir": 2.9}, "neighbours": {"La1": "3 Rh (1 at 2.85 and 2 at 3.21 Å), 10 Ga (4 at 3.23, 2 at 3.25 and 4 at 3.45 Å) and 2 La at 3.87 Å", "La2": "3 Ir (1 at 2.90 and 2 at 3.17 Å), 10 Ga (4 at 3.23, 2 at 3.24 and 4 at 3.47 Å) and 2 La at 3.87 Å", "Rh": "6 Ga (4 at 2.60 and 2 at 2.61 Å) and 3 La (1 at 2.85 and 2 at 3.21 Å)", "Ir": "6 Ga (2 at 2.60 and 4 at 2.61 Å) and 3 La (1 at 2.90 and 2 at 3.17 Å)", "Ga1": "2 Rh at 2.60 Å, 1 Ir at 2.60 Å, 3 Ga (1 at 2.83 and 2 at 2.95 Å) and 5 La (2 at 3.23, 1 at 3.25 and 2 at 3.45 Å)", "Ga2": "1 Rh at 2.61 Å, 2 Ir at 2.61 Å, 3 Ga (1 at 2.85 and 2 at 2.95 Å) and 5 La (2 at 3.23, 1 at 3.24 and 2 at 3.47 Å) [1 more Ga at 3.46 Å]"}, "lowest_mixture_of_other_formulas": [{"formula": "La2Ir3Ga5", "space_group": "Ibam", "share_of_atoms": 0.312, "formation_energy_eV_per_atom": -0.831, "structure_is_from": "Alexandria"}, {"formula": "LaRh2Ga2", "space_group": "I4/mmm", "share_of_atoms": 0.312, "formation_energy_eV_per_atom": -0.9, "structure_is_from": "OQMD"}, {"formula": "LaGa2", "space_group": "P6/mmm", "share_of_atoms": 0.281, "formation_energy_eV_per_atom": -0.819, "structure_is_from": "the Materials Project"}, {"formula": "LaIrGa", "space_group": "Pnma", "share_of_atoms": 0.094, "formation_energy_eV_per_atom": -0.853, "structure_is_by_analogy": true}], "energy_above_that_mixture_meV_per_atom": 52}, "structure": {"cell": {"a": 7.283, "b": 4.229, "c": 10.521}, "sites": [["La", "2a", 0, 0, 0], ["La", "2b", 0.5, 0, 0.1254], ["Rh", "2a", 0, 0, 0.271], ["Ir", "2b", 0.5, 0, 0.8496], ["Ga", "4c", 0.1944, 0, 0.7217], ["Ga", "4c", 0.3043, 0, 0.4016]], "relaxed_in": "r²SCAN", "before_relaxation": {"source": "a calculated one from the Open Quantum Materials Database", "space_group": "Amm2", "cell": {"a": 7.404, "b": 4.267, "c": 10.292}, "sites": [["La", "2a", 0, 0, 0], ["La", "2b", 0.5, 0, 0.1344], ["Rh", "2a", 0, 0, 0.2748], ["Ir", "2b", 0.5, 0, 0.8558], ["Ga", "4c", 0.1955, 0, 0.7199], ["Ga", "4c", 0.3034, 0, 0.4124]]}}, "notes_on_the_results": {"notes": ["In a separate calculation of its elastic constants at 0 K, a strain lowered the structure's energy, so it came out mechanically unstable. These values are for it undistorted.", "No lower state came from starting with parallel or opposed spins."]}, "run_times": {"relaxation_and_ground_state": ["The learned potential PET-MAD, first guess at the structure, which DFT may not use (8 atoms): 15 s on 4 vCPUs (AMD EPYC).", "r²SCAN single point, 8 runs (8 atoms): from 16 s (240 k-points, light settings) to 35 s (540 k-points) on 4 vCPUs, summing to 3.3 min.", "r²SCAN single point, 4 runs (16 atoms, spin-polarised, light settings): from 15 s (120 k-points) to 28 s (150 k-points) on 16 vCPUs (AMD EPYC), summing to 81 s.", "r²SCAN relaxation, 2 runs (8 atoms, 7 steps): 19 s (240 k-points) and 22 s (540 k-points) on 16 vCPUs (AMD EPYC).", "r²SCAN single point with band energies (8 atoms, 288 k-points, bands at 244 k-points): 17 s on 16 vCPUs (AMD EPYC).", "r²SCAN single point with density of states (8 atoms, 108 k-points, 864-point k-mesh for the density of states): 31 s on 4 vCPUs (AMD EPYC).", "r²SCAN+SOC single point with density of states (8 atoms, 108 k-points, 864-point k-mesh for the density of states): 30 s on 16 vCPUs (AMD EPYC).", "Together these used 61 vCPU-minutes."]}}